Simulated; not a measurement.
{"film": "amorphous In–Ga–Zn oxide (In:Ga:Zn = 1:3:2)", "defect": "one added Cl", "series": "Added Cl atoms in amorphous In–Ga–Zn oxide (In:Ga:Zn = 1:3:2), from site to site", "method": "Plane-wave PAW DFT in our DFT code, at the one k-point (¼, ¼, ¼) and at the film's own fixed lattice. r²SCAN found the structures, with the middle of a smooth cutoff at 330 eV in the searches and then at 540 eV. HSE06, DD-PBE0 and HISS are single points at those structures, at 510 eV. DD-PBE0 has 1/ε∞ = 0.294 of exact exchange, by the film's calculated ε∞, and HISS is a double range-separated hybrid. An even number of electrons was relaxed without spin, and then tested for a lower magnetic state in r²SCAN, but not in the hybrids. \"HSE06, relaxed\" is no single point, but has each structure converged again in HSE06. At each charge DFT relaxed starting structures about the site. Where a first round of those gave a form of the wanted sort, with an even number of electrons, a learned potential proposed more. The lowest form of that sort was taken, which needn't be the lowest in the cell. Where hops were searched, it then settled, step by step, into any lower minimum that it reaches with its charge kept, either over less than 0.2 eV or, if that minimum is no hop away, by a way no higher than its lowest hop. The film wasn't annealed about it. Only the ion Cl⁻ was searched, between the film's atoms or in the place of an O that it pushes out. The first starts lay within about 3.5 Å of the chosen O, and were followed wherever they relaxed to. A formation energy has the Fermi level at the same method's conduction edge, counts Cl from ½Cl₂ at rest, and has Kumagai and Oba's correction for a charge's images. The edges are from a 2×2×2 mesh through Γ. Electrons that spread over more than a quarter of the atoms are the band's, and give no value. Atoms' charges and spins, lengths and harmonic wavenumbers are r²SCAN's, the last with all but the defect's own atoms held. A free energy adds the ideal gases, those atoms' modes and an O₂'s spin states, less the chosen O's three modes for each O of the film that those atoms include or replace, and no other change in the film's vibrations or edges. To see whether the glass itself had relaxed, each of r²SCAN's forms was undone and relaxed, which can miss a gain. A form one hop away wasn't, and may include one. It's the end of a hop that was recorded, and others may end lower. In, Ga and Zn count as bonded to O, F or N within 2.65, 2.35 and 2.5 Å, and to Cl within 0.35 more. Two anions are bonded within 2.1 Å, or 2.3 with Cl. A metal's count of O leaves out an added O₂. Its bond to O is broken or made if it passes that length by 0.15 Å on both sides. Coordinates are in Å from the middle of the defect's anions, or from the O that has most of a lone hole, as are a form's distances to the chosen site and to other forms. The film's change leaves out any atom that is added or taken out, with its bonds.", "film's_making": "The film is modelled by 8 cubic, periodic and stoichiometric cells of 168 atoms, with no surface and no hydrogen of their own. A learned potential cooled each from a melt, at 10 K/ps from 1,900 to 700 K, at no pressure. r²SCAN relaxed the cells to zero pressure, though a cube keeps a shear stress of about 1 GPa, and aged them: it put a vacancy (neutral, and +2) or a proton at each O, or a hydride beside each metal atom, relaxed, undid that and relaxed again, and kept any form that was over 0.04 eV lower with no O–O or metal–metal bond. A wider search can still find lower ones. A sputtered or ALD film isn't made so, and its structure may differ.", "known_errors": "At 30 sites of ten such defects in three compositions, r²SCAN's search was repeated with up to twice the starts and other random shakes. Of their 55 forms, 51 kept their energy within 0.05 eV. The other four differed by 0.3 to 0.5 eV (20 to 35% of r²SCAN's mean gap), two each way, so a search can miss a lower form. In cells four times as large, relaxed again in r²SCAN at the lower cutoff and with no new search, 55 formation energies moved by 0.13 eV, and 39 levels by 0.12 (root mean squares; both about 9% of that gap). Those of charged added O, of two holes and of two trapped electrons moved by up to 0.5. At the same structures, 16 r²SCAN levels differed in VASP by 0.04 eV, and 47 formation energies by 0.08 (root mean squares; 3 and 6% of that gap).", "lab_check": "No energy or level of this defect in an amorphous film was compared with a measurement, so those and their trends with composition are unchecked. In crystals, the enthalpies of making ZnCl₂, GaCl₃ and InCl₃ from their metals' oxides and Cl₂, with O₂ given off, were compared with measured ones, at 298 K and with r²SCAN's harmonic modes. HSE06's were 0.06 eV off for each Cl (a root mean square; 25% of these small enthalpies), within our bar of 0.2 eV, r²SCAN's 28%, DD-PBE0's 24% and HISS's 9%. HSE06's changes between metals were off by 12% of the measured changes, within our bar of 50%. None has dispersion, which would lower these open crystals, so errors may cancel there. HSE06's gap of amorphous InGaZnO₄ is 21% under measured ones, and DD-PBE0's and HISS's are 8 to 9% over.", "cell": {"atoms": "In12 Ga36 Zn24 O96", "side_Å": 12.89, "film's_density_g/cm³": 5.48}, "site": "cell 5, site 78, an O that was chosen at random, apart from its cell's others", "cell's_gap_eV": {"r²SCAN": 1.63, "HSE06": 2.81, "DD-PBE0": 3.96, "HISS": 3.77, "HSE06, relaxed": 2.85}, "calculated_static_permittivity_in_the_correction": 11.3, "charges": [{"charge": "−1", "starting_structures": "45", "it_is": "a chloride ion", "its_anions": [{"atom": "Cl", "its_metals_(and_how_many_O_each_has)": "Ga at 2.42 Å (4 O), In at 2.70 Å (4 O), Zn at 2.78 Å (4 O)", "Bader_charge_e": -0.68}], "from_the_chosen_site_Å": 3.41, "film's_change": {"furthest_move": "O by 0.95 Å", "move_over_0.5_Å": "4 O and 1 Ga", "bonds_broken": "1 In–O and 2 Ga–O", "bonds_made": "1 Ga–O"}, "atoms_within_3.5_Å_xyz": "Cl 0.00 0.00 0.00; Ga 1.06 2.10 0.58; In -1.87 -0.04 -1.95; Zn -2.29 0.34 1.54; O -2.76 -0.69 -0.10; O 1.88 1.92 -1.03; O 1.90 1.15 2.06; O -0.59 -1.50 -2.66; O -0.88 0.68 2.92; Zn 0.39 -2.68 1.69; O 1.09 -3.09 -0.08; O -0.32 3.28 0.28; Ga 0.77 0.11 3.24; O 1.56 -1.39 2.60; Ga -2.49 -2.36 0.61", "its_own_atoms'_wavenumbers_cm⁻¹": [254, 171, 138], "formation_energy_eV": {"r²SCAN": -1.03, "HSE06": -0.99, "DD-PBE0": -1.56, "HISS": -1.62, "HSE06, relaxed": -1.03}, "of_which_the_images'_correction_in_r²SCAN_eV": 0.14, "to_add_for_a_free_energy_eV": {"against": "1 bar of Cl₂", "100 °C": 0.34}}], "note_on_the_runs": "A run of rough relaxations has up to four, with the time of all and the steps of the longest.", "run_times": ["rough r²SCAN relaxations of a search, in our DFT code, 14 runs (168 to 169 atoms): 70 to 1,885 s each on 4 vCPUs (AMD EPYC, Intel Xeon).", "relaxations with a learned potential, and not DFT (169 atoms): 6 s on one shared H100.", "r²SCAN relaxation and single point, in our DFT code, 2 runs (168 to 169 atoms): 201 to 243 s each on 8 vCPUs (AMD EPYC, Intel Xeon).", "single points in HSE06, DD-PBE0, HISS, with the search for lower states, in our DFT code (169 atoms): 54 s on one H100.", "HSE06 relaxation and single point, in our DFT code (169 atoms): 26 s on one H100.", "r²SCAN force constants by finite differences, in our DFT code, 2 runs (168 to 169 atoms): 217 to 358 s each on 8 vCPUs (AMD EPYC, Intel Xeon).", "the molecule Cl₂ in each method, with its modes, in our DFT code (2 atoms): 507 s on 8 vCPUs (Intel Xeon).", "rough r²SCAN relaxations of a search, in our DFT code (168 atoms): 69 s on 8 vCPUs (AMD EPYC).", "single points in HSE06, DD-PBE0, HISS, with the search for lower states, in our DFT code (168 atoms): 50 s on one H200.", "HSE06 relaxation and single point, in our DFT code (168 atoms): 25 s on one H200.", "single points in r²SCAN, HSE06, DD-PBE0, HISS, with the search for lower states, in our DFT code (168 atoms): 118 s on one H200.", "single points in HSE06, with the search for lower states, in our DFT code (168 atoms): 45 s on one H100."]}